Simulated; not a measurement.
{"formula": "LiCrV2O7", "space_group": "C2", "property": "refractive index and optical absorption", "method": {"name": "r²SCAN+U by independent particles, moved to HSE06's gap, without excitons, local fields, phonons or spin–orbit coupling", "program": "dft", "known_error": "We have no test on magnets, and in our tests on 54 other crystals with direct gaps over 1.2 eV, it missed the refractive index measured below the gap by 3% on average."}, "notes": ["In a magnet one shift for all transitions is crude, and those within an ion's own shell, which colour many such crystals, are missing.", "The onsets share the error of HSE06's gap. In our tests on 44 magnetic insulators of 3d metals, HSE06 missed the measured gap, mostly an edge of absorption, by 0.7 eV on average, and was usually too wide.", "Coordinates of k are in the reciprocal axes of the conventional cell.", "The remaining notes are on the crystal's structure and ground state.", "In our tests on oxides, the gap in r²SCAN with a U missed measured ones by 0.5 eV on average, and was about as often too wide as too narrow.", "r²SCAN+U can choose the wrong magnetic order, or give one to a crystal that really has none."], "caution": "The crystal's structure or ground state is in some doubt; see the notes after the results.", "values": {"refractive_index_at_long_wavelengths": 2.16, "electronic_permittivity": 4.66, "refractive_index_at_589_nm": 2.25, "refractive_index_at_589_nm_by_polarisation": {"at 7° from a": 2.17, "along b": 2.28, "nearly perpendicular to the ab plane": 2.3}, "birefringence_at_long_wavelengths": 0.121, "birefringence_at_589_nm": 0.129, "abbe_number": 17, "onset_of_direct_absorption_at_1_per_μm_eV": 3.4, "onset_above_band_gap_eV": 0.23, "onset_of_direct_absorption_at_10_per_μm_eV": 3.82, "direct_absorption_at_589_nm_per_μm": 0, "efficiency_of_an_ideal_solar_cell_0.5_μm_thick_by_direct_absorption_percent": 1.8}, "structure": {"cell": {"a": 6.917, "b": 8.048, "c": 4.798, "beta": 104.94}, "sites": [["Li", "2a", 0, 0, 0], ["Cr", "2a", 0, 0.3684, 0], ["V", "4c", 0.2089, 0.7234, 0.4111], ["O", "2b", 0, 0.8172, 0.5], ["O", "4c", 0.1094, 0.191, 0.275], ["O", "4c", 0.1383, 0.5378, 0.2674], ["O", "4c", 0.2382, 0.354, 0.8401]], "relaxed_in": "r²SCAN+U (U = 1 eV on Cr and 1 eV on V)", "starting_structure": "a calculated one from the Open Quantum Materials Database"}, "ground_state": {"method": "r²SCAN+U", "program": "dft", "energy_above_hull_meV_per_atom": 0, "magnetic_order": "ferromagnetic", "kind_of_order_is_decided_in_this_method": false}, "notes_on_the_results": {"notes": ["Every transition is moved up by 1.28 eV, which makes the least direct gap 3.18 eV, as in HSE06. That is also its band gap.", "The transition across r²SCAN+U's least direct gap, at the zone-boundary point k = (1, 0, −0.5), is weak: its Kane energy 2|p|²/m is 0.01 eV, as a mean over polarisations. The first transition at that point whose mean Kane energy is 1 eV or more lies 2.00 eV higher.", "Some polarisation reaches 1 per μm at 3.36 eV, and at 3.50 eV all of them do, a spread of 0.15 eV. The first polarisation lies at 29° from a and the last nearly perpendicular to the ab plane, 66° apart.", "Up to 10 eV, the mean ε₂, smoothed by 0.1 eV, has peaks of 6.8 at 6.0 eV and 5.6 at 8.1 eV.", "Sunlight (AM1.5G) offers 1.1 mA/cm² above the band gap of 3.18 eV, of which a film 500 nm thick on a mirror, with no reflection at its front, absorbs 0.7. With only the radiative loss of a perfect absorber with that gap, a film's efficiency would be 1.8%.", "The remaining notes are on the crystal's structure and ground state.", "The magnetic order is undecided, since the lowest states are too close to rank with confidence.", "The gap depends on the order: in r²SCAN+U and on the same k-points, another state, with opposed spins and no net moment, has a gap that is 0.38 eV wider."]}, "run_times": {"this_property": ["HSE06 single point with band energies (11 atoms, 60 k-points, bands at 8 k-points, spin-polarised): 33 s on 16 vCPUs (Intel Xeon).", "r²SCAN+U single point with independent-particle optics (11 atoms, 288 k-points, 90 bands, k·p interpolation between the k-points, spin-polarised): 29 s on 16 vCPUs (AMD EPYC).", "r²SCAN+U single point with independent-particle optics (11 atoms, 288 k-points, 1 k-point for the optics, 31 empty bands, spin-polarised): 47 s on 16 vCPUs (AMD EPYC).", "Together these used 29 vCPU-minutes."]}}